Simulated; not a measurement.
{"formula": "La4BiPTe2", "space_group": "P2/m", "property": "electric field gradients and quadrupole couplings", "method": {"name": "r²SCAN+rVV10", "program": "dft", "known_error": "In our tests on 74 crystals, 83 quadrupole couplings of various elements lay typically 10% from the measured ones, and within 25% four times in five, though small ones can be far off."}, "notes": ["The gradients are for atoms at rest. Vzz is the tensor's principal value of largest size. A coupling is the size of eQVzz/h, for the isotope's tabulated quadrupole moment Q (Stone, IAEA, INDC(NDS)-0833, 2021, and for Bi arXiv:2503.19488). A site's number counts its element's sites in the structure's order. The gradients are calculated with harder PAW data than usual, which can change the gradients at elements other than Bi by about a tenth.", "Spin–orbit coupling is left out, which can move the gradients at and beside Bi and Te. In our tests it moved some heavy elements' by next to nothing, and Bi's in Bi₂Se₃ by over half."], "caution": "Some of these results are doubtful; see the notes after them.", "structure": {"cell": {"a": 7.872, "b": 4.49, "c": 7.872, "beta": 109.02}, "sites": [["La", "2m", 0.2249, 0, 0.7255], ["La", "2n", 0.2355, 0.5, 0.2632], ["Bi", "1a", 0, 0, 0], ["P", "1f", 0, 0.5, 0.5], ["Te", "1e", 0.5, 0.5, 0], ["Te", "1g", 0.5, 0, 0.5]], "relaxed_in": "r²SCAN+rVV10", "starting_structure": "a calculated one from the Alexandria database"}, "values": {"sites": {"La1": {"Vzz_1e21_V_per_m2": -0.77, "asymmetry": 0.13, "isotope": "139La", "quadrupole_coupling_size_MHz": 3.82, "highest_NQR_line_MHz": 0.818}, "La2": {"Vzz_1e21_V_per_m2": -0.77, "asymmetry": 0.93, "isotope": "139La", "quadrupole_coupling_size_MHz": 3.81, "highest_NQR_line_MHz": 0.741}, "Bi": {"Vzz_1e21_V_per_m2": 3.59, "asymmetry": 0.21, "Vzz_axis": "at 54° to its shortest bond (to La)", "isotope": "209Bi", "quadrupole_coupling_size_MHz": 36.6, "highest_NQR_line_MHz": 6.08}, "P": {"Vzz_1e21_V_per_m2": 0.36, "asymmetry": 0.82}, "Te1": {"Vzz_1e21_V_per_m2": 2.3, "asymmetry": 0.24}, "Te2": {"Vzz_1e21_V_per_m2": -1.16, "asymmetry": 0.65}}}, "ground_state": {"method": "r²SCAN+rVV10", "program": "dft", "energy_above_hull_meV_per_atom": 32, "magnetic_order": "none"}, "notes_on_the_results": {"notes": ["At Bi, a coarser mesh of k-points changes the gradient by 6%.", "By Löwdin's projections, Bi's p orbital along the axis of Vzz holds 1.28 electrons, and the two across it 1.27 each on average. These counts move charge from anions to cations, so they compare only between sites with like neighbours, and to about 0.03 electron. In our tests an imbalance of under 0.2 electron followed the gradient poorly.", "At La1, La2, P, Te1 and Te2, a coarser mesh of k-points may change the gradient by up to a quarter, or by 0.04 × 10²¹ V/m² where it is small.", "Where the asymmetry is near 1, Vzz's sign and axis say little."]}, "run_times": {"this_property": ["r²SCAN+rVV10 single point with electric field gradients, 2 runs (8 atoms, 800 eV cutoff): 60 s (686 k-points) and 2.2 min (1,458 k-points) on 16 vCPUs (AMD EPYC).", "r²SCAN+rVV10 single point (8 atoms, 336 k-points): 19 s on 16 vCPUs (AMD EPYC).", "Together these used 56 vCPU-minutes."]}}